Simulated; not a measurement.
{"formula": "Sr(ClO2)2", "space_group": "Ccce", "property": "orbital make-up of the electronic states", "method": {"name": "r²SCAN+rVV10, with Löwdin's projections of the states", "program": "our DFT code", "known_error": "In our tests on 61 crystals, our DFT code and VASP agreed within 0.05 eV on a centre and 1 point on a share nine times in ten, but another choice of orbitals often changes a share by 10 to 60% of itself, and typically moves a centre by 0.1 eV, or by 0.3 for an early metal's d and 0.7 for a metal's p."}, "notes": ["Our DFT code projects the states on free atoms' orbitals, made orthogonal by Löwdin's method, and our own script averages over energy, so counts and shares are approximate.", "A shell's centre is the mean energy of the middle 80% of its filled states, over all its element's atoms, and its marks are the means around their 10% and 90% points. Its count includes its share of the bonds, so a formally empty shell has one too.", "What a shell has below the lowest energy that is counted, as in the 2s bands of N, O and F, is left out, so its count can be short.", "Energies are from the valence-band top, and states are counted down to −12 eV. A shell may have gaps between its marks, so its centre is a mean and needn't be a level. Weight in a distant band can pull a mark far out, and the centre too.", "The shares of the highest filled and the lowest empty state are means over any states that are degenerate with them. Those within 0.3 eV can differ, since a flatter band nearby can outweigh that state.", "The empty d shell of Sr is projected on for the shares, and not for the counts.", "The d shell of Sr is wide enough to take in part of the neighbours' states, so its weight in the filled states can be too high.", "The remaining notes are on the crystal's structure and ground state.", "The gap in r²SCAN+rVV10 is typically 20 to 30% too narrow, by our tests."], "caution": "Some of these results are doubtful; see the notes after them.", "structure": {"origin_choice": 2, "cell": {"a": 5.951, "b": 12.259, "c": 5.904}, "sites": [["Sr", "4a", 0, 0.25, 0.25], ["Cl", "8f", 0, 0.5713, 0.25], ["O", "16i", 0.1566, 0.1441, 0.5975]], "relaxed_in": "r²SCAN+rVV10", "starting_structure": "a measured one from the Crystallography Open Database"}, "values": {"filled_shells": {"Cl 3p": {"electrons_per_atom": 3.5, "centre_eV": -5.76, "lower_mark_eV": -7.8, "upper_mark_eV": -0.3}, "O 2p": {"electrons_per_atom": 4.7, "centre_eV": -3.8, "lower_mark_eV": -7.6, "upper_mark_eV": -1.1}}, "shares_within_0.3_eV_of_the_valence_band_top_percent": {"O 2p": 56, "Cl 3p": 40, "Sr 4d": 2, "the rest": 2}, "shares_within_0.3_eV_of_the_conduction_band_bottom_percent": {"Cl 3p": 28, "O 2p": 28, "Sr 4d": 1, "the rest": 43}, "shares_of_the_highest_filled_state_percent": {"O 2p": 56, "Cl 3p": 41, "Sr 4d": 1, "the rest": 2}, "shares_of_the_lowest_empty_state_percent": {"Cl 3p": 27, "O 2p": 25, "Sr 4d": 1, "the rest": 47}}, "ground_state": {"method": "r²SCAN+rVV10", "program": "our DFT code", "energy_above_hull_meV_per_atom": 278, "magnetic_order": "none"}, "notes_on_the_results": {"notes": ["The rest of the states lies in shells that aren't named, such as most elements' outer s, or in no orbital, as between the atoms. At the conduction-band bottom it is so large that the named shells are a poor description. Most metals' empty p shells aren't projected on, so their neighbours' counts and shares take in part of that weight.", "The remaining notes are on the crystal's structure and ground state.", "Its volume ends 6% smaller than in the measured structure from which it began. The calculation leaves out thermal and zero-point expansion."]}, "run_times": {"this_property": ["Our DFT code, r²SCAN+rVV10 single point with density of states, 2 runs (14 atoms, 5×5×5 k-mesh, 1,210-point k-mesh for the density of states): 19 to 21 s each on 16 vCPUs (AMD EPYC).", "Of these, the runs added for the analysis of the shells (methods run: r²SCAN+rVV10) used 5.1 vCPU-minutes.", "Of these, the runs added for the analysis of the band edges (methods run: r²SCAN+rVV10) used 5.6 vCPU-minutes.", "A calculation may also rest on runs that weren't added for it."]}}